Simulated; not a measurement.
{"formula": "Zr2GeSi", "space_group": "P2_1/m", "property": "orbital make-up of the electronic states", "method": {"name": "r²SCAN, with Löwdin's projections of the states", "program": "our DFT code", "known_error": "In our tests on 61 crystals, our DFT code and VASP agreed within 0.05 eV on a centre and 1 point on a share nine times in ten, but another choice of orbitals often changes a share by 10 to 60% of itself, and typically moves a centre by 0.1 eV, or by 0.3 for an early metal's d and 0.7 for a metal's p."}, "notes": ["Our DFT code projects the states on free atoms' orbitals, made orthogonal by Löwdin's method, and our own script averages over energy, so counts and shares are approximate.", "A shell's centre is the mean energy of the middle 80% of its filled states, over all its element's atoms, and its marks are the means around their 10% and 90% points. Its count includes its share of the bonds, so a formally empty shell has one too.", "Energies are from the Fermi level, and states are counted down to −17 eV. A shell may have gaps between its marks, so its centre is a mean and needn't be a level. Weight in a distant band can pull a mark far out, and the centre too.", "Densities of states are of both spins, and are converged to about 5%, except beside narrow peaks and in dips. Those at the Fermi level are averaged over about 0.1 eV, so beside a steep edge they take in its tail.", "The rest of the states lies in shells that aren't named, such as most elements' outer s, or in no orbital, as between the atoms. Most metals' empty p shells aren't projected on, so their neighbours' counts and shares take in part of that weight."], "values": {"filled_shells": {"Zr 4d": {"electrons_per_atom": 3.2, "centre_eV": -2.44, "lower_mark_eV": -6.6, "upper_mark_eV": -0.6}, "Ge 4s": {"electrons_per_atom": 1.3, "centre_eV": -9.8, "lower_mark_eV": -11.6, "upper_mark_eV": -5.9}, "Ge 4p": {"electrons_per_atom": 2.9, "centre_eV": -3.91, "lower_mark_eV": -7.4, "upper_mark_eV": -1.9}, "Si 3p": {"electrons_per_atom": 2.8, "centre_eV": -3.79, "lower_mark_eV": -7.5, "upper_mark_eV": -1.9}}, "states_at_the_fermi_level_per_eV_per_atom": 0.24, "mean_states_per_eV_per_atom_in_ranges_from_the_fermi_level": {"−1.5 to 0 eV": 0.42, "−0.3 to 0 eV": 0.25, "0 to 0.3 eV": 0.33, "0 to 1.5 eV": 0.51}, "shares_at_the_fermi_level_percent": {"Zr 4d": 81, "Ge 4p": 7, "Si 3p": 6, "Ge 4s": 1, "the rest": 6}, "states_at_the_fermi_level_per_eV_per_atom_of_its_element": {"Zr 4d": 0.39, "Ge 4s": 0.006, "Ge 4p": 0.066, "Si 3p": 0.061}}, "structure": {"cell": {"a": 5.372, "b": 3.803, "c": 7.596, "beta": 110.54}, "sites": [["Zr", "2e", 0.2102, 0.25, 0.4246], ["Zr", "2e", 0.7228, 0.25, 0.9309], ["Ge", "2e", 0.6256, 0.25, 0.2911], ["Si", "2e", 0.1264, 0.25, 0.7912]], "relaxed_in": "r²SCAN", "starting_structure": "a calculated one from the Alexandria database"}, "ground_state": {"method": "r²SCAN", "program": "our DFT code", "energy_above_hull_meV_per_atom": 16, "magnetic_order": "none"}, "notes_on_the_results": {"notes": ["Within 1.5 eV of the Fermi level the density of states, per eV and atom and averaged over about 0.1 eV, is highest (0.79) at the lower end of that range. Within 1.5 eV of the Fermi level it is lowest (0.23) at −0.05 eV.", "The remaining notes are on the crystal's structure and ground state.", "The crystal lies 16 meV per atom above another structure of this formula, one from OQMD in space group P2_1/m too but with its atoms arranged differently."]}, "run_times": {"this_property": ["Our DFT code, r²SCAN single point with density of states (8 atoms, 315 k-points, 1,989-point k-mesh for the density of states): 26 s on 16 vCPUs (AMD EPYC)."]}}